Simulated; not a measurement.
{"formula": "Cs2FeO4", "space_group": "Pnma", "property": "effective masses", "method": {"name": "r²SCAN+U without spin–orbit coupling or phonons, as the bare bands' conductivity masses, averaged over each edge's carriers at 300 K", "program": "The DFT code and BoltzTraP2 26.3.1"}, "notes": ["A carrier's mass is the harmonic mean over directions.", "The distance to the next band is the least at one k-point, among the states within 0.1 eV of the edge.", "A density-of-states mass is that of one band with both spins which would hold as many carriers.", "The moments are held in their order, which a real crystal may have lost at 300 K. Another order, even of nearly the same energy, can halve or double a heavy mass.", "These masses can depend strongly on the U, and with the same U two codes differed by a quarter in one of our tests. Real carriers in such a crystal may hop as small polarons, which are left out.", "Coordinates of k are in the reciprocal axes of the conventional cell.", "The remaining notes are on the crystal's structure and ground state.", "In our tests on oxides, the gap in r²SCAN with a U missed measured ones by 0.5 eV on average, and was about as often too wide as too narrow.", "r²SCAN+U can choose the wrong magnetic order, or give one to a crystal that really has none."], "caution": "Some of these results are doubtful; see the notes after them.", "values": {"electron_mass_mₑ": 6.5, "electron_masses_by_direction_mₑ": {"along b": 3.3, "along a": 11, "along c": 14}, "electron_density_of_states_mass_mₑ": 6.1, "effective_density_of_conduction_states_at_300_K_per_cm3": 3.7e+20, "conduction_bottom_at": "zone-boundary point k = (0, 0.5, 0.5)", "distance_to_the_next_conduction_band_of_its_spin_eV": 0.0, "distance_to_the_conduction_bottom_of_the_other_spin_eV": 0.22, "hole_mass_mₑ": 13, "hole_masses_by_direction_mₑ": {"along b": 8.0, "along a": 17, "along c": 24}, "hole_density_of_states_mass_mₑ": 10, "effective_density_of_valence_states_at_300_K_per_cm3": 8.5e+20, "valence_top_at": "near k = (0, 0.2, 0)", "distance_to_the_next_valence_band_of_its_spin_eV": 0.0, "distance_to_the_valence_top_of_the_other_spin_eV": 0.56}, "structure": {"cell": {"a": 8.429, "b": 6.274, "c": 11.113}, "sites": [["Cs", "4c", 0.0152, 0.25, 0.1939], ["Cs", "4c", 0.3338, 0.25, 0.9087], ["Fe", "4c", 0.2625, 0.25, 0.5811], ["O", "4c", 0.2038, 0.25, 0.4397], ["O", "4c", 0.4564, 0.25, 0.5891], ["O", "8d", 0.1916, 0.036, 0.6473]], "relaxed_in": "r²SCAN+U (U = 2.5 eV on Fe)", "starting_structure": "a calculated one from the Materials Project"}, "ground_state": {"method": "r²SCAN+U", "program": "dft", "energy_above_hull_meV_per_atom": 45, "magnetic_order": "ferromagnetic", "kind_of_order_is_decided_in_this_method": false}, "notes_on_the_results": {"notes": ["Two bands of one spin meet at the conduction bottom.", "The remaining notes are on the crystal's structure and ground state.", "The magnetic order is undecided, since the lowest states are too close to rank with confidence.", "The gap depends on the order: in r²SCAN+U and on the same k-points, another state, with opposed spins and no net moment, has a gap that is 0.14 eV wider."], "on_the_method": {"known_error": "We have no test on magnets or on bands as narrow as its electrons' and holes', whose masses depend strongly on the functional and the U, and whose real carriers often hop as small polarons."}}, "run_times": {"this_property": ["r²SCAN+U single point with band energies, 6 runs (28 atoms, 96 k-points, spin-polarised): from 27 s (bands at 1 k-point) to 2.5 min (bands at 320 k-points) on 16 vCPUs (AMD EPYC), summing to 9.6 min.", "BoltzTraP2, band interpolation and Boltzmann transport (28 atoms, 28 bands, 352 irreducible k-points): 5 s on 4 vCPUs (AMD EPYC).", "Together these used 2.6 vCPU-hours."]}}